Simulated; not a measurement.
{"formula": "La8Cu7O19", "space_group": "C2/c", "property": "magnetic ground state among collinear orders", "method": {"name": "r²SCAN", "program": "dft", "known_error": "On insulators without a U in our tests, it told rightly whether a magnet has a net moment or is an antiferromagnet in 124 of 135, missed measured ordered moments by 0.4 μB on average, and gave an order to 9 of 22 that really have none. Its competing phases and elements may have used one too. Put on one zero, their energies agreed within 0.13 meV per atom in nine of ten, but about one magnetic run in fifty ended in another state."}, "notes": ["The moments are spins alone, and a site's is that within a sphere whose radius is about 0.4 of its atom's shortest bond.", "A label such as Cu1 counts that element's sites, in the structure's order."], "caution": "Some of these results are doubtful; see the notes after them.", "values": {"magnetic_order": "antiferromagnetic", "kind_of_order_is_decided_in_this_method": true, "net_moment_μB_per_formula_unit": 0.0, "site_moments_μB": {"Cu1": [0.48, -0.48], "Cu2": [0.59, -0.59], "Cu3": [0.47, -0.47], "Cu4": [0.54, -0.54], "O3": [0.19, -0.19], "O5": [0.06, -0.06], "O10": [0.15, -0.15, 0.02, -0.02]}, "list_of_orders": [{"order": "the ground state's order (spins opposed in half of the Cu4–Cu4 pairs at 2.79 Å, none of the Cu2–Cu4 pairs at 2.81 Å, none of the Cu2–Cu2 pairs at 2.83 Å, all of the Cu1–Cu1 pairs at 3.76 Å, all of the Cu3–Cu3 pairs at 3.76 Å and all of the Cu4–Cu4 pairs at 3.76 Å)", "energy_meV_per_magnetic_atom": -57}, {"order": "spins opposed in none of the Cu4–Cu4 pairs at 2.79 Å, none of the Cu2–Cu4 pairs at 2.81 Å, half of the Cu2–Cu2 pairs at 2.83 Å, all of the Cu1–Cu1 pairs at 3.76 Å, all of the Cu3–Cu3 pairs at 3.76 Å and all of the Cu4–Cu4 pairs at 3.76 Å", "energy_meV_per_magnetic_atom": -55}, {"order": "spins opposed in none of the Cu4–Cu4 pairs at 2.79 Å, 1/4 of the Cu2–Cu4 pairs at 2.81 Å, all of the Cu2–Cu2 pairs at 2.83 Å, all of the Cu1–Cu1 pairs at 3.76 Å, all of the Cu3–Cu3 pairs at 3.76 Å and all of the Cu4–Cu4 pairs at 3.76 Å", "energy_meV_per_magnetic_atom": -51}, {"order": "parallel spins (0.6 μB on only 5/7 of the Cu)", "energy_meV_per_magnetic_atom": 0}]}, "structure": {"cell": {"a": 13.846, "b": 3.76, "c": 34.525, "beta": 99.69}, "sites": [["La", "8f", 0.0531, 0.0063, 0.4233], ["La", "8f", 0.0635, 0.0302, 0.6824], ["La", "8f", 0.1822, 0.0235, 0.7884], ["La", "8f", 0.1989, 0.4542, 0.1066], ["Cu", "4e", 0, 0.4738, 0.25], ["Cu", "8f", 0.0873, 0.3712, 0.5228], ["Cu", "8f", 0.1202, 0.478, 0.3581], ["Cu", "8f", 0.2347, 0.495, 0.9692], ["O", "4e", 0, 0.9735, 0.25], ["O", "8f", 0.0455, 0.445, 0.1282], ["O", "8f", 0.0487, 0.4736, 0.97], ["O", "8f", 0.062, 0.4758, 0.3036], ["O", "8f", 0.1124, 0.0644, 0.5682], ["O", "8f", 0.1205, 0.0228, 0.8579], ["O", "8f", 0.1623, 0.4628, 0.2306], ["O", "8f", 0.1787, 0.4918, 0.4137], ["O", "8f", 0.2213, 0.0396, 0.6646], ["O", "8f", 0.2364, 0.4944, 0.5276]], "relaxed_in": "r²SCAN", "starting_structure": "a calculated one from the Materials Project"}, "ground_state": {"method": "r²SCAN", "program": "dft", "energy_above_hull_meV_per_atom": 31}, "notes_on_the_results": {"notes": ["By their coarse meshes of k-points, the list's energies can be several meV off.", "Spins are opposed in half of the Cu4–Cu4 pairs at 2.79 Å and in none of the Cu2–Cu4 pairs at 2.81 Å. The pairs that O bridges at over 140° are Cu–O–Cu at 3.76 to 3.90 Å (156 to 180°), all opposed.", "This is the lowest state found from 78 collinear starts. The list's distances and energies, per Cu, are from rougher runs with fewer k-points, on one structure close to the final one. With the two compared states relaxed and with the full k-points, this state lies 72 meV per Cu below parallel spins. The list leaves out further states, from −48 up. In the list, the state at 0 is a metal.", "Without a U, the gap in r²SCAN of a compound with moments on an open d shell can be several times too narrow."]}}